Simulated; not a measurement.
{"formula": "KMo3Te3", "space_group": "P6_3/m", "property": "orbital make-up of the electronic states", "method": {"name": "r²SCAN+rVV10, with Löwdin's projections of the states", "program": "our DFT code", "known_error": "In our tests on 61 crystals, our DFT code and VASP agreed within 0.05 eV on a centre and 1 point on a share nine times in ten, but another choice of orbitals often changes a share by 10 to 60% of itself, and typically moves a centre by 0.1 eV, or by 0.3 for an early metal's d and 0.7 for a metal's p."}, "notes": ["Our DFT code projects the states on free atoms' orbitals, made orthogonal by Löwdin's method, and our own script averages over energy, so counts and shares are approximate.", "A shell's centre is the mean energy of the middle 80% of its filled states, over all its element's atoms, and its marks are the means around their 10% and 90% points. Its count includes its share of the bonds, so a formally empty shell has one too.", "Energies are from the Fermi level, and states are counted down to −17 eV. A shell may have gaps between its marks, so its centre is a mean and needn't be a level. Weight in a distant band can pull a mark far out, and the centre too.", "Densities of states are of both spins, and are converged to about 5%, except beside narrow peaks and in dips. Those at the Fermi level are averaged over about 0.1 eV, so beside a steep edge they take in its tail.", "The empty d shell of K isn't projected on, though those of Ca, Sr and Ba are. So the other atoms' figures take in part of that weight, and can read up to about a fifth higher than they would beside one of those three.", "The rest of the states lies in shells that aren't named, such as most elements' outer s, or in no orbital, as between the atoms. Most metals' empty p shells aren't projected on, so their neighbours' counts and shares take in part of that weight.", "These states are calculated without spin–orbit coupling, which would split Te 5p."], "caution": "The crystal's structure or ground state is in some doubt; see the notes after the results.", "values": {"filled_shells": {"K 3p": {"electrons_per_atom": 6.0, "centre_eV": -15.17, "lower_mark_eV": -15.2, "upper_mark_eV": -15.1}, "Mo 4d": {"electrons_per_atom": 5.2, "centre_eV": -3.18, "lower_mark_eV": -5.6, "upper_mark_eV": -1.5}, "Te 5s": {"electrons_per_atom": 1.8, "centre_eV": -12.06, "lower_mark_eV": -12.6, "upper_mark_eV": -8.6}, "Te 5p": {"electrons_per_atom": 4.5, "centre_eV": -3.54, "lower_mark_eV": -5.5, "upper_mark_eV": -1.6}}, "states_at_the_fermi_level_per_eV_per_atom": null, "mean_states_per_eV_per_atom_in_ranges_from_the_fermi_level": {"−1.5 to 0 eV": 0.21, "−0.3 to 0 eV": 0.045, "0 to 0.3 eV": 0.36, "0 to 1.5 eV": 0.7}, "shares_at_the_fermi_level_percent": {"Mo 4d": 79, "Te 5p": 15, "the rest": 5}, "states_at_the_fermi_level_per_eV_per_atom_of_its_element": null}, "structure": {"cell": {"a": 9.637, "c": 4.589}, "sites": [["K", "2c", "1/3", "2/3", 0.25], ["Mo", "6h", 0.031, 0.1711, 0.25], ["Te", "6h", 0.3659, 0.3009, 0.25]], "relaxed_in": "r²SCAN+rVV10", "starting_structure": "a calculated one from the Materials Project"}, "ground_state": {"method": "r²SCAN+rVV10", "program": "our DFT code", "energy_above_hull_meV_per_atom": 0, "magnetic_order": "none"}, "notes_on_the_results": {"notes": ["No value is given for the states at the Fermi level, since the k-mesh may be too coarse for them.", "Within 1.5 eV of the Fermi level the density of states, per eV and atom and averaged over about 0.1 eV, is highest (1.27) at the lower end of that range. Within 1.5 eV of the Fermi level it is lowest (0.044) at −0.25 eV.", "The remaining notes are on the crystal's structure and ground state.", "The ground state's bands, in r²SCAN+rVV10, touch or overlap only slightly, and that functional can close a real gap."]}, "run_times": {"this_property": ["Our DFT code, r²SCAN+rVV10 single point with density of states (14 atoms, 112 k-points, 896-point k-mesh for the density of states): 27 s on 16 vCPUs (AMD EPYC)."]}}